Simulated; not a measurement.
{"formula": "RhAu2Bi4", "space_group": "C2/m", "property": "orbital make-up of the electronic states", "method": {"name": "r²SCAN+rVV10, with Löwdin's projections of the states", "program": "our DFT code", "known_error": "In our tests on 61 crystals, our DFT code and VASP agreed within 0.05 eV on a centre and 1 point on a share nine times in ten, but another choice of orbitals often changes a share by 10 to 60% of itself, and typically moves a centre by 0.1 eV, or by 0.3 for an early metal's d and 0.7 for a metal's p."}, "notes": ["Our DFT code projects the states on free atoms' orbitals, made orthogonal by Löwdin's method, and our own script averages over energy, so counts and shares are approximate.", "A shell's centre is the mean energy of the middle 80% of its filled states, over all its element's atoms, and its marks are the means around their 10% and 90% points. Its count includes its share of the bonds, so a formally empty shell has one too.", "Energies are from the Fermi level, and states are counted down to −12 eV, or −17 for Bi 6s and Bi 6p. A shell may have gaps between its marks, so its centre is a mean and needn't be a level. Weight in a distant band can pull a mark far out, and the centre too.", "Densities of states are of both spins, and are converged to about 5%, except beside narrow peaks and in dips. Those at the Fermi level are averaged over about 0.1 eV, so beside a steep edge they take in its tail.", "The rest of the states lies in shells that aren't named, such as most elements' outer s, or in no orbital, as between the atoms. Most metals' empty p shells aren't projected on, so their neighbours' counts and shares take in part of that weight.", "These states are calculated without spin–orbit coupling, which would split Au 5d and Bi 6p."], "structure": {"cell": {"a": 10.424, "b": 8.81, "c": 9.072, "beta": 123.94}, "sites": [["Rh", "4i", 0.3167, 0, 0.5514], ["Au", "2a", 0, 0, 0], ["Au", "2c", 0, 0, 0.5], ["Au", "4e", 0.25, 0.25, 0], ["Bi", "4i", 0.2971, 0, 0.8406], ["Bi", "4i", 0.3594, 0, 0.2782], ["Bi", "8j", 0.0796, 0.2035, 0.3079]], "relaxed_in": "r²SCAN+rVV10", "starting_structure": "a calculated one from the Alexandria database"}, "values": {"filled_shells": {"Rh 4d": {"electrons_per_atom": 8.5, "centre_eV": -2.44, "lower_mark_eV": -4.4, "upper_mark_eV": -1.1}, "Au 5d": {"electrons_per_atom": 9.7, "centre_eV": -4.62, "lower_mark_eV": -5.6, "upper_mark_eV": -3.2}, "Bi 6s": {"electrons_per_atom": 1.9, "centre_eV": -11.02, "lower_mark_eV": -12.6, "upper_mark_eV": -4.8}, "Bi 6p": {"electrons_per_atom": 3.1, "centre_eV": -3.31, "lower_mark_eV": -6.6, "upper_mark_eV": -0.7}}, "states_at_the_fermi_level_per_eV_per_atom": 0.48, "mean_states_per_eV_per_atom_in_ranges_from_the_fermi_level": {"−1.5 to 0 eV": 0.54, "−0.3 to 0 eV": 0.43, "0 to 0.3 eV": 0.46, "0 to 1.5 eV": 0.43}, "shares_at_the_fermi_level_percent": {"Bi 6p": 62, "Rh 4d": 16, "Au 5d": 6, "Bi 6s": 5, "the rest": 11}, "states_at_the_fermi_level_per_eV_per_atom_of_its_element": {"Rh 4d": 0.55, "Au 5d": 0.098, "Bi 6s": 0.04, "Bi 6p": 0.53}}, "ground_state": {"method": "r²SCAN+rVV10", "program": "our DFT code", "energy_above_hull_meV_per_atom": 83, "magnetic_order": "none"}, "notes_on_the_results": {"notes": ["Within 1.5 eV of the Fermi level the density of states, per eV and atom and averaged over about 0.1 eV, is highest (0.88) at the lower end of that range. Within 1.5 eV of the Fermi level it is lowest (0.38) at +1.25 eV."]}, "run_times": {"this_property": ["Our DFT code, r²SCAN+rVV10 single point with density of states (14 atoms, 6×6×6 k-mesh, 11×11×11 k-mesh for the density of states): 2.8 min on 16 vCPUs (Intel Xeon)."]}}